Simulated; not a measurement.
{"formula": "KPtPaSe3", "space_group": "Cmcm", "property": "refractive index and optical absorption", "method": {"name": "r²SCAN+rVV10 by independent particles, moved to HSE06's gap, without excitons, local fields, phonons or spin–orbit coupling", "program": "dft", "known_error": "In our tests on 54 crystals with direct gaps over 1.2 eV, it missed the refractive index measured below the gap by 3% on average, while Abbe numbers were about a quarter too high, and absorption near the edge was often only half the measured."}, "notes": ["The onsets share the error of HSE06's gap. In our three tests on gaps that end in an empty f level, HSE06 without spin–orbit coupling lay 0 to 1.1 eV above the measured optical gap.", "Coordinates of k are in the reciprocal axes of the conventional cell.", "The remaining notes are on the crystal's structure and ground state.", "Few compounds of Pa have been made, so a missing competing phase is likelier than usual.", "The ground state's two gaps alone don't show whether spin–orbit coupling has inverted the bands.", "With spin–orbit coupling a gap in r²SCAN+rVV10 is usually too narrow, unless the bands are inverted, so it needn't be nearer the real one than the gap without."], "caution": "Some of these results are doubtful; see the notes after them.", "values": {"refractive_index_at_long_wavelengths": 2.95, "electronic_permittivity": 8.79, "refractive_index_at_589_nm": 3.82, "refractive_index_at_589_nm_by_polarisation": {"along a": 3.35, "along b": 2.99, "along c": 5.13}, "birefringence_at_long_wavelengths": 0.643, "birefringence_at_589_nm": 2.139, "abbe_number": null, "onset_of_direct_absorption_at_1_per_μm_eV": 1.54, "onset_above_band_gap_eV": 0.26, "onset_of_direct_absorption_at_10_per_μm_eV": 2.11, "direct_absorption_at_589_nm_per_μm": 9.5, "efficiency_of_an_ideal_solar_cell_0.5_μm_thick_by_direct_absorption_percent": 25.6}, "structure": {"cell": {"a": 4.045, "b": 14.624, "c": 10.287}, "sites": [["K", "4c", 0, 0.2474, 0.25], ["Pt", "4c", 0, 0.5284, 0.25], ["Pa", "4a", 0, 0, 0], ["Se", "4c", 0, 0.9229, 0.25], ["Se", "8f", 0, 0.368, 0.5535]], "relaxed_in": "r²SCAN+rVV10", "starting_structure": "a calculated one from the Alexandria database"}, "ground_state": {"method": "r²SCAN+rVV10", "program": "dft", "energy_above_hull_meV_per_atom": 11, "magnetic_order": "none"}, "notes_on_the_results": {"notes": ["Every transition is moved up by 0.66 eV, which makes the least direct gap 1.29 eV, as in HSE06. That is also its band gap, to within 0.02 eV.", "The transition across r²SCAN+rVV10's least direct gap, at the zone-boundary point k = (0, 1, 0), is forbidden or nearly so: its Kane energy 2|p|²/m is under 0.01 eV. The first transition at that point whose mean Kane energy is 1 eV or more lies 1.69 eV higher.", "Some polarisation reaches 1 per μm at 1.52 eV, and at 1.64 eV all of them do, a spread of 0.12 eV. By axis, it is first reached at 1.52 eV along a, 1.64 eV along b and 1.62 eV along c.", "Up to 8 eV, the mean ε₂, smoothed by 0.1 eV, has peaks of 9.3 at 2.3 eV, 7.6 at 3.9 eV and 7.7 at 4.4 eV.", "Light of 589 nm lies above the direct gap, so the index there is the real part of a complex one, which we haven't tested and which can change fast with the wavelength. The mean index doesn't rise from 656 nm to 486, where it is 3.30 and 2.83, so it has no Abbe number.", "The mean indices, the absorption, its onsets and the efficiency are from n and k averaged over the three principal polarisations, whose permittivities are the eigenvalues of the complex tensor. The electronic permittivity is the mean of those eigenvalues in the static limit, and so needn't be the mean index squared. At 589 nm the three polarisations have indices of 2.99, 3.35 and 5.13, and coefficients 4πk/λ of 4.6, 9.5 and 14 per μm. Where the polarisations differ much, a real film or powder can be far from their mean, depending on its grains' size and orientation.", "Sunlight (AM1.5G) offers 36.5 mA/cm² above the band gap of 1.28 eV, of which a film 500 nm thick on a mirror, with no reflection at its front, absorbs 28.6. With only the radiative loss of a perfect absorber with that gap, a film's efficiency would be 25.6%. That is as uncertain as the absorption near the edge.", "The shift exceeds the gap that it corrects, so the strength of the absorption near the edge is uncertain. If p, d or f levels of Pt and Pa form a band edge, spin–orbit coupling mixes them, which can brighten a weak or forbidden transition, though not one that parity forbids, and can shrink the spread between polarisations. r²SCAN+rVV10 misplaces the f levels of Pa, so the transitions from or to them are unreliable.", "Spin–orbit coupling, which is left out, narrows the least direct gap by 0.11 eV, and may move the onsets by as much.", "The remaining notes are on the crystal's structure and ground state.", "In r²SCAN+rVV10, a gap as narrow as this crystal's is often half the real one, or less."]}, "run_times": {"this_property": ["HSE06 single point with band energies (12 atoms, 81 k-points, bands at 5 k-points): 4.3 min on 16 vCPUs (Intel Xeon).", "r²SCAN+rVV10 single point with independent-particle optics (12 atoms, 120 k-points, 60-point k-mesh for the optics, 178 bands, k·p interpolation between the k-points): 71 s on 4 vCPUs (AMD EPYC).", "r²SCAN+rVV10 single point with independent-particle optics (12 atoms, 120 k-points, 1 k-point for the optics, 53 empty bands): 40 s on 4 vCPUs (AMD EPYC).", "Together these used 76 vCPU-minutes."]}}